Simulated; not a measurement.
{"formula": "CuMg4O5", "space_group": "I4/mmm", "property": "Bader charges", "method": {"name": "r²SCAN+U (U = 3 eV on Cu), with Bader's analysis of the density", "program": "our DFT code", "known_error": "In our tests on over 100 crystals, our DFT code's and VASP's mean charges of an element differed by 0.01 e in the median, and by about 0.3 e at most, in perchlorates, where our DFT code's match a calculation with all the electrons."}, "notes": ["Sites are numbered by element in the order of the structure's list, and are given only where an element's atoms differ by 0.05 e or more.", "A Bader charge is not an oxidation state: in a salt it's usually smaller, and in an alloy it also counts how the atoms share the space.", "Our own script averages the atoms' charges, and gives any maximum of the density on a bond between two like atoms of a non-metal or metalloid to those atoms.", "Electrons between the atoms, as in an electride, count as an atom's unless the density has a maximum there.", "The remaining notes are on the crystal's structure and ground state.", "r²SCAN+U can choose the wrong magnetic order, or give one to a crystal that really has none."], "caution": "The crystal's structure or ground state is in some doubt; see the notes after the results.", "values": {"mean_charges_e": {"Cu": 1.16, "Mg": 1.75, "O": -1.63}, "charges_of_unlike_sites_e": {"O1": -1.41, "O2": -1.62, "O3": -1.74}, "mean_basin_volumes_Å3": {"Cu": 8.5, "Mg": 4.5, "O": 13.4}}, "structure": {"cell": {"a": 3.007, "c": 20.64}, "sites": [["Cu", "2a", 0, 0, 0], ["Mg", "4e", 0, 0, 0.1996], ["Mg", "4e", 0, 0, 0.4028], ["O", "2b", 0, 0, 0.5], ["O", "4e", 0, 0, 0.0987], ["O", "4e", 0, 0, 0.3007]], "relaxed_in": "r²SCAN+U (U = 3 eV on Cu)", "starting_structure": "a calculated one from the Materials Project"}, "ground_state": {"method": "r²SCAN+U", "program": "our DFT code", "energy_above_hull_meV_per_atom": 42, "magnetic_order": "ferromagnetic", "kind_of_order_is_decided_in_this_method": false}, "notes_on_the_results": {"notes": ["The remaining notes are on the crystal's structure and ground state.", "Another structure of this formula, one from the Materials Project in space group C2/m, lies 15 meV per atom below the crystal.", "The magnetic order is undecided, since the lowest states are too close to rank with confidence.", "The Cu ions lie on a symmetry axis and, by a rough count from the net moment, may have their d level partly filled, and no run started from a Jahn–Teller distortion that alternates from ion to ion. So r²SCAN+U could have missed a gap that needs such a distortion, or an order of the orbitals or charges.", "The crystal comes out as a metal with its U, which suits insulators: a U favours moments, and an order of charges or orbitals that would open a gap can be missed."]}, "run_times": {"this_property": ["Our DFT code, r²SCAN+U single point with Bader charges (10 atoms, 1,152 k-points, spin-polarised): 22 s on 16 vCPUs (AMD EPYC)."]}}